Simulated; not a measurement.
{"material": "amorphous As₂₀Ge₁₆Te₃₅Se₂₉", "family": "selector and phase-change alloys", "design": {"base": "Te", "second": "Se", "second_percent": 29, "third": "Ge", "third_percent": 16, "fourth": "As", "fourth_percent": 20}, "nominal_atomic_percent": {"As": 20.0, "Ge": 16.0, "Se": 29.0, "Te": 35.0}, "method": "One cell of this glass, which learned potentials quenched from the melt and DFT then relaxed. One cell's values scatter about the glass's. The melts were cooled under a load, which was chosen to bring six trial glasses near their measured densities. So fast a quench leaves more disorder than a real glass has, and the composition may really crystallise or unmix. VASP then calculated the cells in r²SCAN+rVV10 at one k-point, without spin. A cell counts as relaxed if no force is over 0.15 eV/Å. A learned potential proposes how the ions follow a strain or a field, and directions in which it slides are pinned. That can leave one cell's modulus a fifth too high. The moduli are Voigt's averages, an upper bound. Neighbours are counted within 0.4 Å of the sum of their covalent radii but not across four-membered rings, and their means are over the atoms. The mean bond length averages each kind of bond's median. The formation energy is from the elements' crystals and molecules, whose runs had their own cutoff and k-meshes, with no correction. The electrons' responses are plain r²SCAN's. The spectrum is of independent electrons on a finer mesh, with the empty bands raised by HSE06's shift. Tauc's line is fitted where α is 100,000 to 400,000 per cm. The index is at 1550 nm, from that spectrum alone. The index leaves out the defects' absorption, below the Tauc gap or under 0.25 eV in r²SCAN. A nearly gapless cell's index can be a fifth from the others'.", "check_against_measurements": {"summary": "Against measurements on chalcogenide films and glasses, this method's mean error, and its root-mean-square error in a change, were: density 3% low and 4% (32 cases, and 1 with no value); Young's modulus 14% low and 20% (32 cases); index 7% high and 11% (18 cases); dielectric constant κ 4% high and 24% (8 cases, and 2 with no value); Tauc gap 22% low and 29% (27 cases). Over amorphous materials of all sorts, they were 1% high and 2% for 50 bond lengths, and 1% high and 13% for 53 coordination numbers. Between like materials the Tauc gap did no better than predicting no change. There were too few cases to judge dielectric constant κ. No formation energy or thermal conductivity was compared.", "properties": {"density": {"bar": "met", "least_change_taken_as_resolved": "10%"}, "Young's modulus": {"bar": "missed, with an error in a change of 20%, against a bar of 13% and 44% for predicting no change", "least_change_taken_as_resolved": "22%"}, "refractive index": {"bar": "missed, with an error in a change of 11%, against a bar of 3.5% and 22% for predicting no change", "least_change_taken_as_resolved": "13%"}, "mean bond length": {"bar": "missed, with an error in a change of 2.7% among films, against a bar of 2% and 22% for predicting no change", "least_change_taken_as_resolved": "4%"}, "mean coordination number": {"bar": "missed, with an error in a change of 13% (15% among films), against a bar of 10% and 69% for predicting no change", "least_change_taken_as_resolved": "17%"}}, "failed": {"Tauc gap, between like materials": "an error in a change of 29%, against a bar of 9% and 24% for predicting no change"}}, "atoms_in_the_cell": {"As": 20, "Ge": 16, "Se": 29, "Te": 35}, "density_g_per_cm3": 4.911, "youngs_modulus_gpa": 18.567, "mean_coordination": 2.52, "mean_bond_length_angstrom": 2.536, "formation_energy_ev_per_atom": -0.018, "static_dielectric_constant": 15.799, "refractive_index": 3.446, "tauc_gap_ev": 0.881, "bulk_modulus_gpa": 14.379, "shear_modulus_gpa": 7.226, "electronic_dielectric_constant": 10.507, "hse06_gap_between_levels_at_gamma_ev": 1.073, "failures": [], "structure_from_the_learned_potential": {"cubic_cell_side_angstrom": 14.627, "positions_angstrom": {"As": [[14.098, 8.424, 0.582], [2.029, 13.911, 7.568], [6.77, 11.889, 5.308], [4.129, 3.088, 11.013], [14.421, 4.199, 2.136], [11.654, 12.465, 4.348], [0.561, 5.572, 5.752], [6.617, 12.265, 12.919], [7.562, 3.218, 13.488], [14.035, 1.612, 5.142], [12.429, 4.057, 13.716], [5.388, 4.503, 13.247], [2.808, 10.263, 7.265], [13.702, 9.064, 6.074], [14.231, 14.175, 6.626], [5.333, 10.722, 9.791], [5.81, 4.491, 6.003], [10.957, 12.354, 13.368], [11.85, 11.15, 0.752], [4.221, 10.536, 3.118]], "Ge": [[11.891, 13.506, 7.574], [0.547, 11.827, 13.77], [6.603, 12.805, 1.866], [8.835, 10.781, 11.096], [10.223, 3.736, 10.929], [1.935, 3.017, 2.501], [9.029, 10.952, 7.539], [10.201, 4.011, 7.263], [2.559, 11.972, 10.779], [9.082, 5.145, 13.922], [10.437, 7.93, 1.122], [4.857, 1.174, 0.558], [7.405, 2.58, 5.715], [5.206, 4.766, 2.583], [2.677, 8.46, 5.573], [13.733, 13.865, 10.57]], "Se": [[8.361, 10.077, 5.429], [11.531, 14.398, 9.714], [8.733, 2.163, 7.649], [5.07, 9.642, 7.647], [7.895, 13.478, 3.769], [6.337, 10.427, 1.958], [11.72, 3.772, 9.069], [3.236, 4.425, 3.876], [10.752, 4.315, 0.822], [7.521, 9.985, 12.884], [4.407, 13.752, 1.74], [6.672, 5.768, 4.152], [8.018, 13.049, 11.101], [11.454, 11.137, 7.609], [4.286, 12.904, 9.446], [2.51, 6.413, 6.859], [11.437, 2.302, 12.422], [9.804, 10.213, 1.567], [4.612, 8.395, 4.178], [7.961, 13.371, 0.029], [14.055, 12.453, 4.979], [8.303, 7.06, 0.482], [8.478, 9.352, 9.214], [5.914, 6.263, 11.701], [0.345, 1.162, 9.794], [3.47, 9.795, 11.059], [2.847, 2.432, 0.375], [11.391, 3.543, 5.261], [10.08, 5.916, 11.866]], "Te": [[11.848, 13.532, 1.948], [1.529, 0.754, 3.753], [0.502, 9.313, 12.907], [4.945, 6.331, 0.536], [7.454, 13.025, 7.592], [11.49, 9.084, 4.697], [0.783, 11.729, 1.725], [6.593, 2.659, 1.908], [5.03, 1.971, 8.801], [9.252, 6.399, 6.889], [13.19, 6.72, 7.281], [13.811, 2.305, 0.442], [10.687, 14.585, 5.573], [0.205, 3.269, 7.091], [0.195, 11.677, 9.583], [11.512, 6.733, 3.196], [3.876, 5.85, 10.195], [1.045, 6.2, 0.861], [0.228, 5.08, 10.682], [13.262, 13.686, 13.237], [1.546, 2.466, 11.68], [9.276, 2.894, 3.824], [11.376, 10.658, 11.452], [5.679, 0.565, 5.283], [2.913, 12.373, 5.646], [3.287, 1.567, 6.569], [2.73, 9.833, 1.067], [5.249, 0.794, 12.644], [12.078, 7.758, 13.769], [6.828, 5.816, 7.994], [2.081, 5.938, 12.593], [14.073, 7.757, 9.68], [7.852, 2.712, 10.904], [2.474, 13.347, 12.95], [0.596, 8.494, 4.046]]}}, "structure_relaxed_by_dft": {"cubic_cell_side_angstrom": 14.712, "positions_angstrom": {"As": [[14.413, 8.053, 0.685], [1.518, 13.908, 7.652], [6.604, 11.772, 5.376], [4.288, 2.742, 11.248], [14.633, 4.047, 2.337], [11.734, 12.622, 4.08], [0.499, 5.63, 5.839], [6.369, 12.343, 13.098], [8.201, 3.569, 13.542], [14.616, 1.829, 5.055], [12.911, 3.825, 13.864], [5.981, 4.702, 13.215], [2.642, 10.252, 7.337], [13.653, 9.029, 6.375], [14.037, 14.566, 6.521], [5.213, 10.918, 9.693], [6.008, 4.567, 5.799], [10.714, 12.821, 13.295], [11.562, 11.767, 0.699], [4.14, 10.724, 3.191]], "Ge": [[12.056, 12.91, 7.687], [14.66, 11.482, 13.431], [6.467, 12.891, 1.897], [8.567, 10.741, 11.283], [10.71, 3.82, 11.014], [2.185, 3.061, 2.497], [8.733, 10.694, 7.753], [10.475, 3.836, 7.335], [2.327, 12.003, 10.759], [9.767, 5.479, 13.85], [10.656, 8.393, 1.135], [4.828, 1.223, 0.495], [7.574, 2.581, 5.759], [5.435, 4.823, 2.407], [2.514, 8.546, 5.567], [13.487, 13.976, 10.586]], "Se": [[8.108, 9.889, 5.594], [11.356, 14.262, 9.616], [8.818, 2.18, 7.751], [4.935, 9.712, 7.591], [7.863, 13.279, 3.811], [6.08, 10.534, 1.771], [12.062, 3.489, 9.079], [3.41, 4.746, 3.64], [11.286, 4.647, 0.776], [7.297, 10.089, 13.166], [4.276, 13.872, 1.645], [6.959, 5.789, 3.961], [7.751, 13.006, 11.218], [11.085, 10.633, 8.041], [4.004, 13.022, 9.421], [2.548, 6.486, 6.819], [11.553, 2.242, 12.611], [9.73, 10.517, 1.675], [4.475, 8.536, 4.157], [7.771, 13.553, 0.047], [14.064, 12.967, 4.729], [8.719, 7.306, 0.213], [8.028, 9.199, 9.529], [6.319, 6.603, 11.758], [0.01, 1.161, 9.791], [3.326, 9.846, 10.868], [2.862, 2.513, 0.264], [11.561, 3.172, 5.309], [11.009, 6.029, 11.87]], "Te": [[11.188, 14.066, 1.882], [2.169, 0.936, 4.032], [1.258, 8.777, 13.298], [5.176, 6.379, 0.377], [7.282, 12.897, 7.663], [11.363, 9.175, 5.118], [0.24, 11.617, 1.426], [6.601, 2.544, 1.907], [5.382, 1.71, 9.111], [9.661, 6.297, 7.017], [13.342, 6.604, 7.417], [13.776, 2.027, 0.866], [10.451, 13.99, 5.865], [0.478, 3.326, 7.153], [0.048, 11.971, 9.187], [11.621, 7.117, 3.195], [4.453, 6.02, 10.126], [0.822, 5.633, 0.435], [0.429, 5.643, 10.606], [13.149, 13.915, 13.246], [1.539, 2.609, 11.319], [9.442, 2.735, 3.89], [11.125, 10.807, 11.641], [5.826, 0.555, 5.509], [2.637, 12.384, 5.796], [3.639, 1.718, 6.842], [2.293, 9.772, 1.556], [5.42, 0.782, 12.679], [12.357, 8.569, 13.891], [7.057, 5.881, 7.77], [2.624, 5.662, 12.241], [14.475, 8.386, 10.978], [8.211, 3.157, 10.945], [2.079, 13.096, 13.049], [0.331, 8.654, 4.172]]}}, "run_times": ["melt and quench on a learned NEP in LAMMPS, and an anneal on PET-MAD-S 1.6, 6 runs (100 atoms): 865 to 909 s each on 4 vCPUs (AMD EPYC).", "r²SCAN+rVV10 relaxation in VASP, 6 runs (100 atoms): 385 to 2,395 s each on 16 vCPUs (AMD EPYC, Intel Xeon).", "r²SCAN response to a field in VASP, 4 runs (100 atoms): 1,505 to 2,871 s each on 16 vCPUs (AMD EPYC, Intel Xeon).", "r²SCAN+rVV10 force constants in VASP, 4 runs (100 atoms): 593 to 623 s each on 16 vCPUs (AMD EPYC, Intel Xeon).", "r²SCAN+rVV10 elastic constants in VASP, 6 runs (100 atoms): 704 to 1,645 s each on 16 vCPUs (AMD EPYC, Intel Xeon).", "HSE06 levels in VASP, 4 runs (100 atoms): 209 to 255 s each on 16 vCPUs (AMD EPYC, Intel Xeon).", "r²SCAN optical spectrum in VASP, 4 runs (100 atoms): 601 to 1,077 s each on 16 vCPUs (AMD EPYC)."]}